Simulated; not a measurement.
{"formula": "AgNb2PS10", "space_group": "C2/c", "property": "surface energy and band edges", "of": {"face": "(1 0 0)", "termination": "S, with Ag at 0.32 Å beneath it as cut"}, "method": {"name": "r²SCAN+rVV10 on a slab, with HSE06 for the band edges that are marked so", "program": "dft", "known_error": "In our tests on ten faces, ionisation energies were on average 0.4 eV off in HSE06 and 0.8 in r²SCAN, and up to 1.1 and 1.7 too low (MgO), and seven faces' affinities 0.3 and 0.4 eV off on average, and up to 0.9 and 1.2; the surface energy is untested."}, "notes": ["Layers, chains or molecules can stay where the learned potential left them, with forces under the limit, so the outer atoms' moves are unsure.", "The cut breaks 4.0 Ag–S (2.57 Å) bonds per nm², for the two new faces together.", "The slab is bare and stoichiometric. A learned potential (PET-OMat) chose its cut and starting positions, from which r²SCAN+rVV10 relaxed it, with its middle held. A reconstruction may have been missed.", "The remaining notes are on the crystal's structure and ground state.", "r²SCAN+rVV10 puts Cu's and Ag's filled d levels too high, so such a compound's gap is typically 0.6 to 1.1 eV too narrow, and can close."], "values": {"surface_energy_J_per_m2": 0.24, "ionisation_energy_eV": 5.52, "electron_affinity_eV": 3.97, "ionisation_energy_hse06_eV": 5.87, "electron_affinity_hse06_eV": 3.63, "gap_at_face_eV": 1.55, "tensile_surface_stress_averaged_over_directions_N_per_m": -0.2, "outer_atoms_move_out_from_slab_middle_A": {"S": 0.01}}, "structure": {"cell": {"a": 24.162, "b": 7.727, "c": 12.95, "beta": 95.42}, "sites": [["Ag", "8f", 0.055, 0.0227, 0.0871], ["Nb", "8f", 0.1375, 0.4348, 0.2127], ["Nb", "8f", 0.1397, 0.4443, 0.5045], ["P", "8f", 0.0966, 0.109, 0.3605], ["S", "8f", 0.0418, 0.0842, 0.8748], ["S", "8f", 0.0626, 0.3836, 0.0646], ["S", "8f", 0.0647, 0.3572, 0.3483], ["S", "8f", 0.0656, 0.3709, 0.6262], ["S", "8f", 0.1364, 0.0913, 0.2268], ["S", "8f", 0.1522, 0.1144, 0.4895], ["S", "8f", 0.156, 0.344, 0.8586], ["S", "8f", 0.2106, 0.3582, 0.0987], ["S", "8f", 0.2105, 0.452, 0.3709], ["S", "8f", 0.2141, 0.3914, 0.6447]], "relaxed_in": "r²SCAN+rVV10", "starting_structure": "a calculated one from the Materials Project", "slab": {"atoms": 112, "thickness_A": 24.1, "surface_cell": {"a": 7.73, "b": 12.95, "gamma": 90.0}}}, "ground_state": {"method": "r²SCAN+rVV10", "program": "dft", "energy_above_hull_meV_per_atom": 0, "magnetic_order": "none"}, "notes_on_the_results": {"notes": ["Another cut of this face gives 0.16 J/m²."]}, "run_times": {"this_property": ["The learned potential PET-OMat, first guess at the structure, which DFT may not use (56 atoms): 15 s on 4 vCPUs (AMD EPYC).", "The learned potential PET-OMat, screening and relaxations of candidate slabs, 4 runs: from 3.4 min (at most 128 atoms, 1 face) to 11 min (at most 128 atoms, 12 faces) on 16 vCPUs (AMD EPYC), summing to 23 min.", "r²SCAN+rVV10 relaxation in a fixed cell, 7 runs (cell with vacuum): from 44 s (56 atoms, 6 k-points, 6 steps) to 3.0 min (168 atoms, 4 k-points, 7 steps) on 16 vCPUs (AMD EPYC), summing to 11 min.", "r²SCAN+rVV10 single point, 13 runs: from 12 s (56 atoms, 2 k-points, cell with vacuum) to 1.9 min (168 atoms, 4 k-points, cell with vacuum) on 16 vCPUs (AMD EPYC), summing to 8.2 min.", "r²SCAN+rVV10 single point with band energies, 5 runs: from 13 s (56 atoms, 9 k-points, bands at 1 k-point) to 4.8 min (168 atoms, 4 k-points, bands at 14 k-points, cell with vacuum) on 16 vCPUs (AMD EPYC), summing to 8.8 min.", "HSE06 single point with band energies (56 atoms, 6 k-points, bands at 2 k-points): 42 s on 32 vCPUs (AMD EPYC).", "HSE06 single point, 3 runs (cell with vacuum): from 44 s (56 atoms, 2 k-points) to 90 s (112 atoms, 1 k-point) on 16 vCPUs (AMD EPYC), summing to 3.0 min.", "Together these used 15 vCPU-hours.", "These runs were for 4 cuts of its faces together."]}}